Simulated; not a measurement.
{"formula": "CdInAsS", "space_group": "R3m", "property": "point defect", "of": {"defect": "N on S's site"}, "method": {"name": "HSE06 supercell at one k-point, with the atoms held where r²SCAN+rVV10 left them after a search in PBEsol, and corrected for its size", "program": "VASP 6.6.1, with our DFT code for the band gap and the permittivities, and pydefect 0.10.1 for the correction"}, "notes": ["Charges from +1 to −1 were calculated, in a supercell of 48 atoms whose images lie 11.2 Å apart. There, at one mean-value k-point, away from Γ, VASP relaxed ten defect structures with PBEsol, and then, with r²SCAN+rVV10, the best at each charge that the defect held. A relaxation stops, often at its first step in the second functional, once it is predicted to gain under 4 meV more in the first or 8 meV in the second, and that gain is counted. One that runs out of steps may have up to 50 meV left. The size correction (after Kumagai and Oba) uses a static permittivity of 11.4 to 12.4 by axis.", "Only the nearest neighbours are listed, so longer bonds may be left out.", "A shallow level's depth isn't the hybrid's own, since the model takes its mass and permittivity from the study in r²SCAN."], "caution": "Some of these results are doubtful; see the notes after them.", "structure": {"cell": {"a": 4.232, "c": 20.628}, "sites": [["Cd", "3a", 0, 0, 0], ["In", "3a", 0, 0, 0.4981], ["As", "3a", 0, 0, 0.8733], ["S", "3a", 0, 0, 0.3753]], "relaxed_in": "r²SCAN+rVV10", "starting_structure": "a calculated one, made by putting other elements into a structure from the Materials Project or the Crystallography Open Database and relaxing it with the learned potential PET-OMat"}, "values": {"host_band_gap_eV": 0.91, "stable_charges": [0, -1], "transition_levels": [{"charges": "0/-1", "above_valence_band_eV": 0.04, "below_conduction_band_eV": 0.88, "kind": "shallow acceptor"}]}, "ground_state": {"method": "r²SCAN+rVV10", "program": "our DFT code", "energy_above_hull_meV_per_atom": 20, "magnetic_order": "none"}, "notes_on_the_results": {"notes": ["VASP then ran HSE06 on two of the defect's structures and on the perfect cell, with the atoms held. Those are the states that were stable in r²SCAN or might become so, and the hybrid hasn't tested any other charge. The valence-band top is the perfect cell's highest level, moved by r²SCAN's step from its k-point to the true top, and the gap of 0.9 eV is HSE06's by our DFT code.", "As the Fermi level rises through the gap, the defect's charge goes from 0 to −1. (0/−1) is shallow: no deeper state of its hole was found, and a hydrogen-like model with a calculated band mass of 0.38 free-electron masses binds it by roughly 0.036 eV. No positive state was found to be stable in the gap.", "Counting from the valence-band top, the study from r²SCAN+rVV10's energies, in the same gap, has (0/−1) shallow, about 0.036 eV from the valence-band top by a hydrogen-like model.", "At a charge of −1, it has 1 In at 2.14 Å and 3 Cd at 2.22 Å, where S had 1 In at 2.53 Å and 3 Cd at 2.59 Å.", "In HSE06 some of the charge is in a band at a charge of 0, so that state is left out.", "These further numbers aren't settled. A state at a charge of 0 isn't counted, since some of the charge is in a band. If it is counted, then by HSE06's own states, at 0 and −1, (0/−1) lies 0.03 eV above the valence-band top. The energy of so spread a hole depends on the cell. At its one k-point, the perfect crystal's highest filled level lies 0.30 eV below the valence-band top, and the hole gains up to 0.10 eV by exchange with itself.", "The remaining notes are on the crystal's structure and ground state.", "At its size, the gap in r²SCAN+rVV10 is typically 20 to 40% too narrow, by our tests, and can be under half the real one."], "on_the_method": {"known_error": "Only two deep acceptors' levels were checked, which were 0.06 and 0.13 eV deeper than measured."}}, "run_times": {"this_property": ["Our DFT code, r²SCAN single point, 2 runs (4 atoms): 3 s (108 k-points) and 4 s (392 k-points) on 4 vCPUs.", "Our DFT code, r²SCAN single point with band energies, 4 runs (4 atoms, 242 k-points): from 5 s (bands at 19 k-points) to 9 s (bands at 150 k-points) on 4 vCPUs (Intel Xeon), summing to 28 s.", "Our DFT code, HSE06 single point with band energies (4 atoms, 196 k-points, bands at 1 k-point): 35 s on 16 vCPUs (AMD EPYC).", "Our DFT code, r²SCAN single point with band energies (4 atoms, 196 k-points, bands at 4 k-points): 7 s on 4 vCPUs (AMD EPYC).", "Our DFT code, r²SCAN DFPT Γ-point phonons, permittivity and Born charges with their ground state (4 atoms, 392 k-points, further k-points of its own for the field's response): 40 s on 16 vCPUs (AMD EPYC).", "pydefect, finite-size charge corrections, 10 runs: 2 to 3 s each on 4 vCPUs (AMD EPYC), summing to 23 s.", "Its runs, timed or not, include those on the perfect crystal, and the semilocal search for the defect's structures."]}}